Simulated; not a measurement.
{"formula": "Sn4Sb3Se", "space_group": "Cmmm", "property": "electric field gradients and quadrupole couplings", "method": {"name": "r²SCAN+rVV10", "program": "dft", "known_error": "In our tests on 74 crystals, 83 quadrupole couplings of various elements lay typically 10% from the measured ones, and within 25% four times in five, though small ones can be far off."}, "notes": ["Spin–orbit coupling is left out, which can move the gradients at and beside Sn and Sb. In our tests it moved some heavy elements' by next to nothing, and Bi's in Bi₂Se₃ by over half."], "caution": "Some of these results are doubtful; see the notes after them.", "structure": {"cell": {"a": 8.582, "b": 12.158, "c": 4.273}, "sites": [["Sn", "4g", 0.2483, 0, 0], ["Sn", "4j", 0, 0.2512, 0.5], ["Sb", "2c", 0.5, 0, 0.5], ["Sb", "4e", 0.25, 0.25, 0], ["Se", "2d", 0, 0, 0.5]], "relaxed_in": "r²SCAN+rVV10", "starting_structure": "a calculated one from the Alexandria database"}, "values": {"sites": null}, "ground_state": {"method": "r²SCAN+rVV10", "program": "dft", "energy_above_hull_meV_per_atom": 38, "magnetic_order": "none"}, "notes_on_the_results": {"notes": ["The gradients are for atoms at rest. Vzz is the tensor's principal value of largest size, in 10²¹ V/m², and η its asymmetry. C_Q is the size of eQVzz/h, for ¹²¹Sb, which has spin 5/2 and Q = −543 mb (Stone, IAEA, INDC(NDS)-0833, 2021). A site's number counts its element's sites in the structure's order. None is given as a value, since a gradient at Sb didn't settle.", "At Sb1, Vzz = +2.99 along a and η = 0.40, so ¹²¹Sb has C_Q = 39.2 MHz and its highest NQR line at 11.4 MHz. A coarser mesh of k-points changes it by 9%.", "The gradient at Sb2 didn't settle, since its Vzz of about −2.01 changes by 1.45 on a coarser mesh of k-points.", "By Löwdin's projections, Sb1's p orbital along the axis of Vzz holds 1.14 electrons, and the two across it 1.17 each on average. These counts move charge from anions to cations, so they compare only between sites with like neighbours, and to about 0.03 electron. In our tests an imbalance of under 0.2 electron followed the gradient poorly.", "Vzz at other sites: Sn1 −8.35, Sn2 +8.65, Se −3.28.", "At another element's site that isn't called unsure, a coarser mesh of k-points may change the gradient by up to a quarter, or by 0.04 × 10²¹ V/m² where it is small."]}, "run_times": {"this_property": ["r²SCAN+rVV10 single point with electric field gradients, 2 runs (8 atoms): 23 s (1,920 k-points) and 34 s (864 k-points) on 16 vCPUs (AMD EPYC).", "r²SCAN+rVV10 single point (8 atoms, 384 k-points): 36 s on 4 vCPUs (AMD EPYC).", "Together these used 18 vCPU-minutes."]}}